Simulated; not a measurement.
{"material": "amorphous Ti₄₀Ta₃₅Y₂₅ oxide", "family": "amorphous high-κ oxides", "design": {"base": "Ta", "second": "Ti", "second_percent": 40, "third": "Y", "third_percent": 25, "fourth": null, "fourth_percent": 0, "nitrogen": 0}, "nominal_atomic_percent": {"O": 67.21, "Ta": 11.48, "Ti": 13.11, "Y": 8.2}, "method": "The learned potential PET-MAD-S 1.6 cooled 6 melts of about 101 atoms (starting temperature 4000 to 4400 K) at 87 to 97 K/ps, with its pressure corrected to DFT's, to 45% of their starting temperature, and then to 300 K in a few ps. r²SCAN+rVV10 then relaxed each glass's atoms and volume at 0 K. Springs kept the hot anions from pairing. So fast a quench leaves more disorder than a real glass has, and the composition may really crystallise or unmix. VASP then calculated the cells in r²SCAN+rVV10 at one k-point, without spin. A cell counts as relaxed if no force is over 0.15 eV/Å. A learned potential proposes how the ions follow a strain or a field, and directions in which it slides are pinned. That can leave one cell's modulus a fifth too high. The moduli are Voigt's averages, an upper bound. Neighbours are counted within 1.32 times the cation's usual distance to its three nearest anions, and their means are over the cations. The mean bond length averages each kind of bond's median. The formation energy is from the elements' crystals and molecules, whose runs had their own cutoff and k-meshes, with no correction. The electrons' responses are plain r²SCAN's. The spectrum is of independent electrons on a finer mesh, with the empty bands raised by HSE06's shift. Tauc's line is fitted where α is 30,000 to 200,000 per cm, and no gap is given where it ends well below the cells' lowest transitions. The index is at 633 nm, from ε∞ in a finite field, with that spectrum's dispersion.", "check_against_measurements": {"summary": "Against measurements on dense films and bulk glasses of oxides and oxynitrides, this method's mean error, and its root-mean-square error in a change, were: density 1% low and 5% (45 cases); Young's modulus 18% low and 21% (29 cases); index 1% high and 3% (34 cases); dielectric constant κ 3% low and 37% (76 cases); Tauc gap 13% low and 23% (31 cases, and 1 with no value). Over amorphous materials of all sorts, they were 1% high and 2% for 50 bond lengths, and 1% high and 13% for 53 coordination numbers. No formation energy or thermal conductivity was compared.", "properties": {"density": {"bar": "met", "least_change_taken_as_resolved": "12%"}, "Young's modulus": {"bar": "missed, with an error in a change of 21% (23% among films), against a bar of 11% and 64% for predicting no change", "least_change_taken_as_resolved": "26%"}, "refractive index": {"bar": "missed, with an error in a change of 4.1% among films, against a bar of 3.5% and 19% for predicting no change", "least_change_taken_as_resolved": "7%"}, "dielectric constant κ": {"bar": "missed, with an error in a change of 37% (45% among films), against a bar of 15% and 90% for predicting no change", "least_change_taken_as_resolved": "57%"}, "Tauc gap": {"bar": "missed, with an error in a change of 23%, against a bar of 9% and 39% for predicting no change", "least_change_taken_as_resolved": "26%"}, "mean bond length": {"bar": "missed, with an error in a change of 2.7% among films, against a bar of 2% and 22% for predicting no change", "least_change_taken_as_resolved": "4%"}, "mean coordination number": {"bar": "missed, with an error in a change of 13% (15% among films), against a bar of 10% and 69% for predicting no change", "least_change_taken_as_resolved": "17%"}}}, "density_g_per_cm3": {"mean": 5.879, "standard_error": 0.034, "cells": 6}, "youngs_modulus_gpa": {"mean": 108.888, "standard_error": 2.478, "cells": 6}, "refractive_index": {"mean": 2.156, "standard_error": 0.01, "cells": 4}, "static_dielectric_constant": {"mean": 21.779, "standard_error": 0.358, "cells": 4}, "tauc_gap_ev": {"mean": 4.307, "standard_error": 0.082, "cells": 4}, "mean_coordination": {"mean": 5.965, "standard_error": 0.058, "cells": 6}, "mean_bond_length_angstrom": {"mean": 2.066, "standard_error": 0.008, "cells": 6}, "formation_energy_ev_per_atom": {"mean": -3.348, "standard_error": 0.008, "cells": 6}, "reuss_lower_bound_on_youngs_modulus_gpa": 99.269, "neighbours": {"O": {"Ta": {"number": 1.012, "median_distance_angstrom": 1.984}, "Ti": {"number": 1.027, "median_distance_angstrom": 1.924}, "Y": {"number": 0.87, "median_distance_angstrom": 2.327}}, "Ta": {"O": {"number": 5.9, "median_distance_angstrom": 1.984}}, "Ti": {"O": {"number": 5.304, "median_distance_angstrom": 1.924}}, "Y": {"O": {"number": 7.1, "median_distance_angstrom": 2.327}}}, "spectrum": {"note": "Near and below the gap it includes the defect states that so fast a quench leaves.", "photon_energy_ev": [3.3, 3.8, 4.3, 4.8, 5.3, 5.8, 6.3, 6.8, 7.3], "epsilon_2": [0.0, 0.0, 0.029, 0.61, 2.142, 3.62, 4.503, 5.003, 5.205]}, "notes_on_the_results": {"remarks": ["HSE06's highest filled and lowest empty levels at Γ, which may be a defect's, lie 4.30, 4.36, 4.18, 4.09 eV apart in the cells. It puts the six levels on each side of the gap 1.18 eV further apart, on average, than r²SCAN does.", "Tauc's line is fitted to the cells' mean r²SCAN spectrum of independent electrons, raised by that much, where α is 30,000 to 200,000 cm⁻¹. α first reaches 10,000 cm⁻¹ at 4.50 eV and 100,000 cm⁻¹ at 5.00 eV.", "The cells' own indices are 2.161, 2.164, 2.127, 2.173, and those cells' mean density is 5.857 g/cm³."]}, "run_times": ["melt and quench on the learned potential PET-MAD-S 1.6 (with VASP's single points, to correct its pressure), 6 runs (100 to 104 atoms): 6,214 to 6,959 s each on 4 vCPUs (AMD EPYC).", "r²SCAN+rVV10 relaxation in VASP, 6 runs (100 to 104 atoms): 341 to 679 s each on 16 vCPUs (AMD EPYC, Intel Xeon).", "r²SCAN response to a field in VASP, 4 runs (100 to 104 atoms): 1,177 to 3,114 s each on 16 vCPUs (AMD EPYC, Intel Xeon).", "r²SCAN+rVV10 force constants in VASP, 4 runs (100 to 104 atoms): 576 to 1,281 s each on 16 vCPUs (AMD EPYC, Intel Xeon).", "r²SCAN+rVV10 elastic constants in VASP, 6 runs (100 to 104 atoms): 1,162 to 1,955 s each on 16 vCPUs (AMD EPYC, Intel Xeon).", "HSE06 levels in VASP, 4 runs (100 to 104 atoms): 200 to 442 s each on 16 vCPUs (AMD EPYC, Intel Xeon).", "r²SCAN optical spectrum in VASP, 4 runs (100 to 104 atoms): 668 to 1,300 s each on 16 vCPUs (AMD EPYC, Intel Xeon).", "r²SCAN response to a field in VASP (again, by damped steps, as the Born charges had missed their sum rule) (101 atoms): 3,032 s on 16 vCPUs (AMD EPYC)."]}